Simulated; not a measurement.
{"formula": "Th3Bi4", "space_group": "I-43d", "property": "electric field gradients and quadrupole couplings", "method": {"name": "r²SCAN+rVV10", "program": "dft", "known_error": "In our tests on 74 crystals, 83 quadrupole couplings of various elements lay typically 10% from the measured ones, and within 25% four times in five, though small ones can be far off."}, "notes": ["The gradients are for atoms at rest. Vzz is the tensor's principal value of largest size. A coupling is the size of eQVzz/h, for the isotope's tabulated quadrupole moment Q (Stone, IAEA, INDC(NDS)-0833, 2021, and for Bi arXiv:2503.19488). The gradients are calculated with harder PAW data than usual, which can change the gradients at elements other than Bi by about a tenth.", "Spin–orbit coupling is left out, which can move the gradients at and beside Th and Bi. In our tests it moved some heavy elements' by next to nothing, and Bi's in Bi₂Se₃ by over half.", "The remaining notes are on the crystal's structure and ground state.", "Without spin–orbit coupling, the gap in r²SCAN+rVV10 of a compound of Pb, Bi or Po can be far wider than the real one, as it is in PbTe and Bi₂Te₃.", "With spin–orbit coupling a gap in r²SCAN+rVV10 is usually too narrow, so it needn't be nearer the real one than the gap without."], "values": {"sites": {"Th": {"Vzz_1e21_V_per_m2": 2.32, "asymmetry": 0.0, "isotope": "229Th", "quadrupole_coupling_size_MHz": 174, "highest_NQR_line_MHz": 52.3}, "Bi": {"Vzz_1e21_V_per_m2": -6.94, "asymmetry": 0.0, "Vzz_axis": "along ⟨111⟩", "isotope": "209Bi", "quadrupole_coupling_size_MHz": 70.8, "highest_NQR_line_MHz": 11.8}}}, "structure": {"cell": {"a": 9.616}, "sites": [["Th", "12a", 0.375, 0, 0.25], ["Bi", "16c", 0.0791, 0.0791, 0.0791]], "relaxed_in": "r²SCAN+rVV10", "starting_structure": "a calculated one from the Materials Project"}, "ground_state": {"method": "r²SCAN+rVV10", "program": "dft", "energy_above_hull_meV_per_atom": 0, "magnetic_order": "none"}, "notes_on_the_results": {"notes": ["Among the atoms of Bi, Vzz lies along 4 different directions.", "By Löwdin's projections, Bi's p orbital along the axis of Vzz holds 1.22 electrons, and the two across it 1.20 each on average. These counts move charge from anions to cations, so they compare only between sites with like neighbours, and to about 0.03 electron. In our tests an imbalance of under 0.2 electron followed the gradient poorly."]}, "run_times": {"this_property": ["r²SCAN+rVV10 single point with electric field gradients (14 atoms, 5×5×5 k-mesh, 800 eV cutoff): 2.9 min on 4 vCPUs (AMD EPYC).", "r²SCAN+rVV10 single point (14 atoms, 5×5×5 k-mesh): 38 s on 4 vCPUs (AMD EPYC).", "Together these used 14 vCPU-minutes."]}}